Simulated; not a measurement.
{"formula": "CuBF4", "space_group": "P2_1/c", "property": "band gap", "method": {"name": "HSE06, without phonons or spin–orbit coupling, but for the values that name the coupling", "program": "dft", "known_error": "In our tests on 80 compounds of Cu or Ag, HSE06 missed the measured gap by 0.35 eV on average, and was usually too narrow."}, "notes": ["Coordinates of k are in the reciprocal axes of the conventional cell."], "values": {"band_gap_eV": 3.39, "gap_type": "indirect", "valence_top_at": "zone-boundary point k = (0.5, 0, 0)", "conduction_bottom_at": "Γ", "least_direct_gap_eV": 3.45, "least_direct_gap_at": "Γ", "band_gap_with_spin_orbit_eV": 3.38}, "structure": {"cell": {"a": 4.737, "b": 9.16, "c": 7.299, "beta": 115.96}, "sites": [["Cu", "4e", 0.0208, 0.0301, 0.1761], ["B", "4e", 0.3198, 0.1755, 0.6499], ["F", "4e", 0.0534, 0.1483, 0.4729], ["F", "4e", 0.3044, 0.0986, 0.8166], ["F", "4e", 0.3365, 0.1727, 0.1971], ["F", "4e", 0.4085, 0.6364, 0.8626]], "relaxed_in": "r²SCAN", "starting_structure": "a calculated one from the Alexandria database"}, "ground_state": {"method": "r²SCAN", "program": "dft", "energy_above_hull_meV_per_atom": 70, "band_gap_eV": 1.71, "magnetic_order": "none"}, "notes_on_the_results": {"notes": ["The gap with spin–orbit coupling is HSE06's, less the 0.01 eV that the coupling takes from the gap in r²SCAN on this structure."]}, "run_times": {"this_property": ["HSE06 single point with band energies (24 atoms, 40 k-points, bands at 4 k-points): 30 s on 16 vCPUs (AMD EPYC).", "r²SCAN+SOC single point with band energies (24 atoms, 40 k-points, with a search for the band edges over many further k-points): 20 s on 16 vCPUs (AMD EPYC).", "Together these used 13 vCPU-minutes.", "Of these, the runs added for a study of the band edges with spin–orbit coupling (methods run: r²SCAN+SOC) used 5.3 vCPU-minutes.", "A calculation may also rest on runs that weren't added for it."]}}